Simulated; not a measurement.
{"formula": "Ca2LaGeS4Cl3", "space_group": "Cmc2_1", "property": "effective masses", "method": {"name": "r²SCAN without spin–orbit coupling or phonons, as the bare bands' conductivity masses, averaged over each edge's carriers at 300 K", "program": "The DFT code and BoltzTraP2 26.3.1", "known_error": "We have no test on bands as narrow as its holes', whose masses depend strongly on the functional, and whose real carriers often hop as small polarons, while in our tests the electrons' masses of 12 semiconductors were 8% off HSE06's."}, "notes": ["A carrier's mass is the harmonic mean over directions.", "The distance to the next band is the least at one k-point, among the states within 0.1 eV of the edge.", "Values are capped at 50 mₑ. A heavier mass is only rough, and the interpolation's noise can make it far too light.", "Coordinates of k are in the reciprocal axes of the conventional cell.", "The remaining notes are on the crystal's structure and ground state.", "The gap in r²SCAN is typically 20 to 30% too narrow, by our tests."], "values": {"electron_mass_mₑ": 0.81, "electron_masses_by_direction_mₑ": {"along c": 0.48, "along a": 1.2, "along b": 1.3}, "electron_density_of_states_mass_mₑ": 1.3, "effective_density_of_conduction_states_at_300_K_per_cm3": 3.8e+19, "conduction_bottom_at": "near k = (0, 0, 0.32)", "distance_to_the_next_conduction_band_eV": 0.34, "hole_mass_mₑ": 4.1, "hole_masses_by_direction_mₑ": {"along c": 1.5, "along a": 18, "along b": "over 50"}, "hole_density_of_states_mass_mₑ": 6.4, "effective_density_of_valence_states_at_300_K_per_cm3": 4e+20, "valence_top_at": "near k = (0.5, 0, 0)", "distance_to_the_next_valence_band_eV": 0.03}, "structure": {"cell": {"a": 9.405, "b": 17.406, "c": 6.357}, "sites": [["Ca", "8b", 0.2137, 0.0811, 0], ["La", "4a", 0, 0.3074, 0.0074], ["Ge", "4a", 0, 0.1578, 0.5753], ["S", "4a", 0, 0.0396, 0.7027], ["S", "4a", 0, 0.1629, 0.2254], ["S", "8b", 0.1857, 0.216, 0.7228], ["Cl", "4a", 0, 0.3761, 0.4184], ["Cl", "8b", 0.1792, 0.437, 0.8977]], "relaxed_in": "r²SCAN", "starting_structure": "a calculated one from the Materials Project"}, "ground_state": {"method": "r²SCAN", "program": "dft", "energy_above_hull_meV_per_atom": 0, "magnetic_order": "none"}, "notes_on_the_results": {"notes": ["Holes, whose edge lies at a point near k = (0.5, 0, 0): 1.49 mₑ along c, 18.4 along a and 160 along b, with a harmonic mean of 4.10. Their density-of-states mass, with all bands and valleys, is 6.36 mₑ. At the edge's own wavevector, the next band lies 0.15 eV lower. Among the states within 0.1 eV of the edge, that vertical distance falls to about 0.03 eV."]}, "run_times": {"this_property": ["r²SCAN single point with band energies, 6 runs (22 atoms, 24 k-points): from 31 s (bands at 27 k-points) to 2.5 min (bands at 320 k-points) on 16 vCPUs (Intel Xeon), summing to 9.1 min.", "r²SCAN single point with band energies (22 atoms, 24 k-points, bands at 1 k-point): 24 s on 4 vCPUs (Intel Xeon).", "BoltzTraP2, band interpolation and Boltzmann transport (22 atoms, 7 bands, 527 irreducible k-points): 9 s on 4 vCPUs (AMD EPYC).", "Together these used 2.5 vCPU-hours."]}}